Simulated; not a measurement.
{"formula": "NaMoO2(PO4)", "space_group": "P2_1/c", "property": "electric field gradients and quadrupole couplings", "method": {"name": "r²SCAN", "program": "dft", "known_error": "In our tests on 74 crystals, 83 quadrupole couplings of various elements lay typically 10% from the measured ones, and within 25% four times in five, though small ones can be far off."}, "notes": ["The gradients are for atoms at rest. Vzz is the tensor's principal value of largest size. A coupling is the size of eQVzz/h, for the isotope's tabulated quadrupole moment Q (Stone, IAEA, INDC(NDS)-0833, 2021). A site's number counts its element's sites in the structure's order.", "The remaining notes are on the crystal's structure and ground state.", "The gap in r²SCAN is typically 20 to 30% too narrow, by our tests."], "caution": "Some of these results are doubtful; see the notes after them.", "structure": {"cell": {"a": 6.362, "b": 11.994, "c": 13.467, "beta": 116.48}, "sites": [["Na", "4e", 0.0718, 0.2033, 0.1121], ["Na", "4e", 0.388, 0.6736, 0.8497], ["Mo", "4e", 0.1445, 0.1039, 0.8863], ["Mo", "4e", 0.3828, 0.6057, 0.1318], ["P", "4e", 0.1856, 0.1129, 0.4353], ["P", "4e", 0.3639, 0.5423, 0.6226], ["O", "4e", 0.0241, 0.1682, 0.7582], ["O", "4e", 0.0728, 0.5757, 0.1259], ["O", "4e", 0.0981, 0.5345, 0.3578], ["O", "4e", 0.1465, 0.6185, 0.59], ["O", "4e", 0.2066, 0.2357, 0.4702], ["O", "4e", 0.2792, 0.6784, 0.0094], ["O", "4e", 0.2913, 0.0928, 0.3536], ["O", "4e", 0.2944, 0.0692, 0.0628], ["O", "4e", 0.3216, 0.0467, 0.5408], ["O", "4e", 0.472, 0.108, 0.914], ["O", "4e", 0.4632, 0.7051, 0.2334], ["O", "4e", 0.4859, 0.5265, 0.7479]], "relaxed_in": "r²SCAN", "starting_structure": "a calculated one from the Materials Project"}, "values": {"sites": {"Na1": {"Vzz_1e21_V_per_m2": 0.48, "asymmetry": 0.84, "Vzz_axis": "at 62° to its shortest bond (to O)", "isotope": "23Na", "quadrupole_coupling_size_MHz": 1.2, "highest_NQR_line_MHz": 0.666}, "Na2": {"Vzz_1e21_V_per_m2": 0.78, "asymmetry": 0.61, "Vzz_axis": "at 75° to its shortest bond (to O)", "isotope": "23Na", "quadrupole_coupling_size_MHz": 1.97, "highest_NQR_line_MHz": 1.04}, "Mo1": {"Vzz_1e21_V_per_m2": -9.97, "asymmetry": 0.63, "isotope": "95Mo", "quadrupole_coupling_size_MHz": 5.3, "highest_NQR_line_MHz": 1.49}, "Mo2": {"Vzz_1e21_V_per_m2": -10.5, "asymmetry": 0.8, "isotope": "95Mo", "quadrupole_coupling_size_MHz": 5.59, "highest_NQR_line_MHz": 1.53}, "P1": {"Vzz_1e21_V_per_m2": -1.4, "asymmetry": 0.3}, "P2": {"Vzz_1e21_V_per_m2": -1.94, "asymmetry": 0.6}, "O1": {"Vzz_1e21_V_per_m2": 4.66, "asymmetry": 0.3, "isotope": "17O", "quadrupole_coupling_size_MHz": 2.89, "highest_NQR_line_MHz": 0.851}, "O2": {"Vzz_1e21_V_per_m2": 10.5, "asymmetry": 0.17, "isotope": "17O", "quadrupole_coupling_size_MHz": 6.49, "highest_NQR_line_MHz": 1.93}, "O3": {"Vzz_1e21_V_per_m2": 5.92, "asymmetry": 0.24, "isotope": "17O", "quadrupole_coupling_size_MHz": 3.66, "highest_NQR_line_MHz": 1.09}, "O4": {"Vzz_1e21_V_per_m2": 10.2, "asymmetry": 0.29, "isotope": "17O", "quadrupole_coupling_size_MHz": 6.31, "highest_NQR_line_MHz": 1.86}, "O5": {"Vzz_1e21_V_per_m2": 8.98, "asymmetry": 0.06, "isotope": "17O", "quadrupole_coupling_size_MHz": 5.56, "highest_NQR_line_MHz": 1.67}, "O6": {"Vzz_1e21_V_per_m2": 5.8, "asymmetry": 0.33, "isotope": "17O", "quadrupole_coupling_size_MHz": 3.59, "highest_NQR_line_MHz": 1.06}, "O7": {"Vzz_1e21_V_per_m2": 9.88, "asymmetry": 0.18, "isotope": "17O", "quadrupole_coupling_size_MHz": 6.12, "highest_NQR_line_MHz": 1.82}, "O8": {"Vzz_1e21_V_per_m2": 8.95, "asymmetry": 0.21, "isotope": "17O", "quadrupole_coupling_size_MHz": 5.54, "highest_NQR_line_MHz": 1.65}, "O9": {"Vzz_1e21_V_per_m2": 9.74, "asymmetry": 0.22, "isotope": "17O", "quadrupole_coupling_size_MHz": 6.03, "highest_NQR_line_MHz": 1.79}, "O10": {"Vzz_1e21_V_per_m2": 10.4, "asymmetry": 0.22, "isotope": "17O", "quadrupole_coupling_size_MHz": 6.45, "highest_NQR_line_MHz": 1.92}, "O11": {"Vzz_1e21_V_per_m2": 4.26, "asymmetry": 0.3, "isotope": "17O", "quadrupole_coupling_size_MHz": 2.64, "highest_NQR_line_MHz": 0.778}, "O12": {"Vzz_1e21_V_per_m2": 9.38, "asymmetry": 0.04, "isotope": "17O", "quadrupole_coupling_size_MHz": 5.81, "highest_NQR_line_MHz": 1.74}}}, "ground_state": {"method": "r²SCAN", "program": "dft", "energy_above_hull_meV_per_atom": 0, "magnetic_order": "none"}, "notes_on_the_results": {"notes": ["Where the asymmetry is near 1, Vzz's sign and axis say little."]}, "run_times": {"this_property": ["r²SCAN single point with electric field gradients (72 atoms, 54 k-points): 26 s on 16 vCPUs (AMD EPYC)."]}}